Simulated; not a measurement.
{"formula": "NbCd3", "space_group": "Pm-3m", "property": "electric field gradients and quadrupole couplings", "method": {"name": "r²SCAN", "program": "dft", "known_error": "In our tests on 74 crystals, 83 quadrupole couplings of various elements lay typically 10% from the measured ones, and within 25% four times in five, though small ones can be far off."}, "notes": ["The gradients are for atoms at rest. Vzz is the tensor's principal value of largest size."], "values": {"sites": {"Nb": {"Vzz_1e21_V_per_m2": 0.0}, "Cd": {"Vzz_1e21_V_per_m2": 12.9, "asymmetry": 0.0, "Vzz_axis": "along ⟨100⟩"}}}, "structure": {"cell": {"a": 4.272}, "sites": [["Nb", "1a", 0, 0, 0], ["Cd", "3c", 0, 0.5, 0.5]], "relaxed_in": "r²SCAN", "starting_structure": "a measured one from the Crystallography Open Database"}, "ground_state": {"method": "r²SCAN", "program": "dft", "energy_above_hull_meV_per_atom": 105, "magnetic_order": "none"}, "notes_on_the_results": {"notes": ["Among the atoms of Cd, Vzz lies along 3 different directions."]}, "run_times": {"this_property": ["r²SCAN single point with electric field gradients, 2 runs (4 atoms): 10 s (5,324 k-points) and 17 s (13,500 k-points) on 4 vCPUs (AMD EPYC)."]}}